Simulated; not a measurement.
{"material": "amorphous SiO₂/largely crystalline HfO₂ with an oxide layer of 75% Yb and 25% In", "family": "dipole layers between amorphous silica and largely crystalline hafnia", "design": {"dopant": "Yb", "codopant": "In", "share": 25}, "added_cations_1e14_per_cm2": {"In": 1.81, "Yb": 5.44}, "method": "Learned potentials made this structure. NEP89 quenched the two films, and PET-MAD relaxed them, and then, with every mass set to 25 u, melted the middle of the stack at 5000 K, held it at 3200 K for 4.5 ps, cooled it to 1400 K in 9 ps and then to 100 K, and relaxed it. r²SCAN in VASP at 420 eV (PAW, Γ point, dipole correction) then relaxed it for up to 12 steps, towards 0.12 eV/Å. Atoms tagged 0 stayed where the potentials put them, and those tagged 2 moved as one body. A threshold shift is the vacuum step of a blank, which is the same stack with a layer of HfO₂, less this stack's. The learned potential is poor for open 4f shells, so it melted Lu in place of Yb, and only the DFT relaxation tells the two apart. There Yb is trivalent, with its 4f electrons held in the core, so their levels are left out of the gap. Our DFT code has no PAW file of Eu, Gd or Yb with 4f in the core, so VASP calculated these cells. The undoped ones are our DFT code's.", "check_against_measurements": "This method missed its check: for six elements, differences between mean shifts were 0.32 V off, where 0.25 was allowed and predicting no change gives 0.44. That supports a large change's direction, and not its size. The other quantities are unchecked. No measured shift was compared for In. No measured shift was compared for Yb.", "limits": "There is no silicon channel, gate metal or fixed charge, and the layer was put at the interface by hand. The potentials have no explicit long-range electrostatics. PET-MAD's energies favour large dipoles more than r²SCAN's do, so it probably exaggerates differences between layers. The slab's free faces can set its gap. The melt's height is fixed by an assumed volume for each oxide, which the added thickness mostly repeats.", "note": "This is one small glass. Its step scatters from glass to glass by 0.6 to 1.2 V, depending on the layer, so only the mean of many is a prediction. A state's shares are of its weight inside VASP's PAW spheres, and another division would give other shares.", "zero_of_the_shifts": "The blank only adds HfO₂ to HfO₂, which should shift nothing, yet its vacuum step lies 0.26 ± 0.05 V from that of the stack with no layer, for an unknown cause. So the zero of these shifts is unsure by about that much, and those from the blank were mostly more negative than the measured ones. This layer's mean shift is negative from the blank and positive from the stack with no layer, so the calculation doesn't show which way it moves a threshold.", "threshold_shift_of_all_cells_V": {"mean": -0.165, "standard_error": 0.072, "cells": 125, "mean_from_the_stack_with_no_layer": 0.103}, "r2SCAN": {"vacuum_step_hafnia_less_silica_eV": -2.385, "slab_gap_eV": 3.456, "highest_filled_state_shares": {"O": 0.95, "Si": 0.0, "Hf": 0.0, "In": 0.0, "Yb": 0.05}, "lowest_empty_state_shares": {"O": 0.32, "Si": 0.02, "Hf": 0.26, "In": 0.33, "Yb": 0.07}, "threshold_shift_V": -0.0, "largest_force_left_eV_per_angstrom": 0.328, "dopants": {"In": {"effective_coordination_number": 5.12, "oxygen_bond_angstrom": 2.17, "share_of_its_oxygens_on_Si": 0.27, "share_of_its_oxygens_on_Hf": 0.82}, "Yb": {"effective_coordination_number": 5.06, "oxygen_bond_angstrom": 2.194, "share_of_its_oxygens_on_Si": 0.64, "share_of_its_oxygens_on_Hf": 0.4}}, "Si_O_Si_bridges": 40, "oxygens_on_one_Si": 16, "O_O_bonds": 0}, "structure_from_the_learned_potentials": {"cell_angstrom": [10.5, 10.5, 29.0], "elements": "O Si Si Si O O O Si O O O Si Si O Si O Si Si Si O Si O O Si O O O Si Si O O O O O Si O O Si O O Si O O O O Si O O Si O O O O Si O Si O O O Si Si O O Si O O O O O O O O Hf O O Hf O O O O Hf O O Hf Hf O Hf O O O Hf O Hf O O O O O Hf O Hf O O O Hf O O Hf O O Hf Hf O O Hf O O O O Hf Hf O O O O Hf O Hf O O Hf O O O Hf O O O Hf O Hf O O Hf O O In O In O Yb Yb O O O O Yb O Yb O Yb O O Yb", "tags": "11100011111001000110111001011001110001011000001100101011000001110010000121212211121221122211111221212111221211112122221122111122221211222222112111111111111111111111", "positions_angstrom": [[1.986, 1.766, 14.744], [3.467, 4.116, 11.506], [6.471, 7.266, 9.245], [1.159, 3.825, 6.044], [6.919, 7.622, 6.06], [6.469, 1.469, 6.282], [10.404, 4.543, 10.16], [5.026, 0.644, 14.999], [9.197, 2.054, 12.652], [7.89, 0.265, 11.171], [4.211, 9.623, 11.519], [8.874, 3.632, 6.37], [10.361, 4.846, 8.545], [10.36, 4.791, 12.749], [3.841, 4.795, 5.848], [1.033, 4.197, 7.631], [7.846, 0.888, 6.959], [7.117, 1.145, 10.004], [4.719, 9.752, 9.968], [4.77, 3.497, 5.449], [9.186, 4.853, 13.844], [10.174, 0.93, 10.312], [10.251, 10.284, 12.721], [8.081, 8.376, 6.944], [1.217, 0.791, 8.281], [6.112, 3.385, 18.288], [1.856, 8.238, 7.462], [0.557, 5.43, 11.417], [0.641, 10.415, 9.496], [8.982, 2.022, 6.663], [10.392, 9.069, 8.914], [4.668, 4.884, 12.283], [6.974, 6.134, 10.237], [5.471, 7.597, 13.326], [2.26, 1.358, 7.178], [3.602, 4.779, 7.447], [3.718, 9.927, 8.672], [9.351, 0.753, 11.709], [2.317, 4.683, 5.256], [5.591, 0.597, 9.921], [3.155, 2.806, 14.07], [7.567, 8.204, 8.503], [1.594, 2.268, 6.03], [10.159, 4.002, 5.418], [4.715, 6.122, 5.526], [6.066, 3.047, 6.332], [2.858, 4.266, 14.648], [5.495, 8.346, 9.932], [0.318, 7.854, 7.937], [0.245, 6.421, 8.711], [1.74, 9.859, 10.511], [8.157, 9.908, 6.403], [4.56, 2.138, 14.536], [4.162, 3.597, 8.39], [7.098, 2.698, 10.436], [4.594, 8.934, 12.945], [7.372, 3.883, 5.808], [3.384, 2.216, 7.991], [7.768, 0.681, 8.544], [3.17, 9.232, 7.295], [5.41, 7.195, 6.536], [4.024, 3.827, 9.994], [9.313, 6.104, 14.987], [2.174, 0.406, 15.794], [5.585, 6.609, 8.051], [2.811, 0.039, 6.402], [3.064, 2.806, 12.434], [9.612, 7.793, 6.817], [8.996, 4.578, 7.692], [4.389, 8.449, 6.604], [5.712, 3.369, 7.904], [6.27, 0.778, 16.035], [4.14, 10.395, 23.316], [9.44, 3.641, 14.92], [5.613, 10.396, 21.931], [2.659, 0.257, 19.344], [2.848, 8.653, 23.688], [8.133, 6.894, 21.736], [6.853, 1.451, 20.094], [6.898, 8.618, 20.047], [7.754, 3.182, 19.588], [8.136, 3.395, 21.737], [4.453, 10.042, 18.506], [4.14, 3.396, 23.318], [6.724, 5.148, 22.222], [9.47, 6.249, 18.252], [9.125, 4.793, 16.761], [5.608, 6.897, 21.928], [0.041, 1.645, 23.739], [0.041, 8.647, 23.741], [10.483, 1.878, 18.021], [1.967, 8.71, 19.847], [8.103, 9.9, 16.149], [7.442, 10.252, 18.129], [1.786, 5.101, 20.079], [2.887, 10.397, 21.73], [5.288, 8.644, 23.744], [9.632, 8.636, 16.901], [9.392, 3.395, 23.319], [0.585, 3.714, 17.175], [1.474, 5.15, 22.216], [9.339, 1.77, 19.723], [8.746, 3.191, 17.861], [7.22, 5.174, 16.414], [1.478, 1.648, 22.215], [0.356, 6.899, 21.926], [3.726, 10.495, 15.752], [6.728, 1.646, 22.224], [0.013, 10.322, 18.742], [1.639, 6.826, 17.985], [5.815, 8.566, 18.208], [8.098, 6.84, 19.65], [5.612, 3.397, 21.931], [4.404, 5.226, 19.789], [1.477, 8.648, 22.214], [0.361, 10.397, 21.925], [0.039, 5.147, 23.741], [5.286, 5.147, 23.744], [9.461, 8.391, 19.958], [3.198, 3.643, 19.603], [9.39, 6.896, 23.318], [8.138, 10.39, 21.738], [3.51, 4.256, 17.646], [4.881, 6.031, 15.698], [7.34, 5.062, 20.172], [8.636, 10.344, 19.752], [2.885, 3.398, 21.734], [9.395, 10.394, 23.317], [8.099, 5.148, 23.692], [8.101, 1.648, 23.693], [0.256, 8.22, 18.475], [2.845, 5.152, 23.687], [1.563, 1.892, 19.843], [4.023, 1.795, 19.433], [6.726, 8.646, 22.221], [2.881, 6.906, 21.732], [0.36, 3.398, 21.926], [2.849, 1.649, 23.687], [4.137, 6.898, 23.316], [5.289, 1.646, 23.744], [2.954, 6.736, 19.573], [1.083, 9.928, 15.159], [8.099, 8.646, 23.694], [5.396, 5.276, 17.566], [9.48, 1.01, 16.314], [1.909, 0.868, 17.352], [0.001, 7.974, 15.069], [4.288, 7.259, 18.169], [5.686, 1.315, 18.203], [2.166, 5.074, 11.476], [10.241, 1.58, 14.354], [6.933, 6.892, 14.882], [8.548, 8.742, 14.584], [6.548, 8.519, 16.337], [3.095, 8.392, 13.353], [7.711, 5.117, 13.237], [6.702, 4.499, 11.413], [1.649, 6.724, 15.011], [3.65, 6.298, 13.976], [5.321, 10.155, 13.773], [1.995, 5.155, 16.512], [0.493, 7.026, 11.594], [6.67, 6.718, 18.32], [1.312, 8.858, 12.17]]}, "structure_after_r2SCAN": {"cell_angstrom": [10.5, 10.5, 29.0], "elements": "O Si Si Si O O O Si O O O Si Si O Si O Si Si Si O Si O O Si O O O Si Si O O O O O Si O O Si O O Si O O O O Si O O Si O O O O Si O Si O O O Si Si O O Si O O O O O O O O Hf O O Hf O O O O Hf O O Hf Hf O Hf O O O Hf O Hf O O O O O Hf O Hf O O O Hf O O Hf O O Hf Hf O O Hf O O O O Hf Hf O O O O Hf O Hf O O Hf O O O Hf O O O Hf O Hf O O Hf O O In O In O Yb Yb O O O O Yb O Yb O Yb O O Yb", "tags": "11100011111001000110111001011001110001011000001100101011000001110010000121212211121221122211111221212111221211112122221122111122221211222222112111111111111111111111", "positions_angstrom": [[1.85, 1.242, 14.442], [3.381, 3.862, 11.477], [6.489, 7.248, 9.239], [1.159, 3.825, 6.044], [6.919, 7.622, 6.06], [6.469, 1.469, 6.282], [10.446, 4.518, 10.152], [4.918, 0.193, 14.762], [9.129, 1.97, 12.544], [7.791, 0.164, 11.113], [4.017, 9.357, 11.467], [8.874, 3.632, 6.37], [10.361, 4.846, 8.545], [10.311, 4.554, 12.715], [3.841, 4.795, 5.848], [1.033, 4.197, 7.631], [7.846, 0.888, 6.959], [7.033, 1.067, 9.968], [4.659, 9.672, 9.983], [4.77, 3.497, 5.449], [9.04, 4.397, 13.676], [10.076, 0.942, 10.214], [10.079, 10.17, 12.582], [8.081, 8.376, 6.944], [1.217, 0.791, 8.281], [5.782, 2.726, 17.981], [1.856, 8.238, 7.462], [0.537, 5.311, 11.477], [0.609, 10.429, 9.485], [8.982, 2.022, 6.663], [10.392, 9.069, 8.914], [4.58, 4.501, 12.35], [6.973, 6.092, 10.212], [5.347, 7.125, 13.049], [2.26, 1.358, 7.178], [3.602, 4.779, 7.447], [3.718, 9.927, 8.672], [9.247, 0.688, 11.577], [2.317, 4.683, 5.256], [5.501, 0.538, 10.009], [3.006, 2.317, 13.806], [7.567, 8.204, 8.503], [1.594, 2.268, 6.03], [10.159, 4.002, 5.418], [4.715, 6.122, 5.526], [6.066, 3.047, 6.332], [2.677, 3.752, 14.413], [5.526, 8.32, 9.949], [0.318, 7.854, 7.937], [0.245, 6.421, 8.711], [1.658, 9.923, 10.575], [8.157, 9.908, 6.403], [4.43, 1.655, 14.227], [4.162, 3.597, 8.39], [7.033, 2.618, 10.371], [4.524, 8.514, 12.788], [7.372, 3.883, 5.808], [3.384, 2.216, 7.991], [7.768, 0.681, 8.544], [3.17, 9.232, 7.295], [5.41, 7.195, 6.536], [4.038, 3.823, 9.986], [9.102, 5.583, 14.896], [2.008, -0.165, 15.441], [5.585, 6.609, 8.051], [2.811, 0.039, 6.402], [2.921, 2.437, 12.167], [9.612, 7.793, 6.817], [8.996, 4.578, 7.692], [4.389, 8.449, 6.604], [5.712, 3.369, 7.904], [6.098, 0.303, 15.864], [3.767, 9.674, 22.956], [9.253, 3.175, 14.747], [5.239, 9.675, 21.572], [2.262, -0.477, 18.988], [2.474, 7.932, 23.329], [7.759, 6.173, 21.377], [6.488, 0.754, 19.756], [6.503, 7.882, 19.73], [7.389, 2.494, 19.256], [7.762, 2.674, 21.378], [4.081, 9.313, 18.217], [3.767, 2.675, 22.959], [6.351, 4.427, 21.863], [9.184, 5.627, 17.992], [8.802, 4.181, 16.544], [5.234, 6.176, 21.569], [-0.332, 0.924, 23.38], [-0.333, 7.926, 23.382], [10.198, 1.214, 17.762], [1.621, 7.957, 19.553], [7.876, 9.278, 15.86], [7.206, 9.497, 17.846], [1.421, 4.389, 19.733], [2.513, 9.676, 21.371], [4.915, 7.923, 23.385], [9.446, 8.049, 16.574], [9.019, 2.674, 22.96], [0.361, 2.968, 16.9], [1.1, 4.429, 21.858], [8.984, 1.055, 19.406], [8.501, 2.577, 17.634], [6.941, 4.464, 16.101], [1.104, 0.927, 21.856], [-0.017, 6.178, 21.567], [3.591, 10.049, 15.475], [6.354, 0.925, 21.865], [-0.188, 9.622, 18.491], [1.34, 6.143, 17.666], [5.507, 7.912, 17.869], [7.742, 6.173, 19.323], [5.239, 2.676, 21.572], [4.044, 4.496, 19.581], [1.103, 7.927, 21.855], [-0.012, 9.676, 21.566], [-0.335, 4.426, 23.382], [4.912, 4.426, 23.385], [9.103, 7.715, 19.631], [2.853, 2.968, 19.258], [9.017, 6.175, 22.959], [7.765, 9.669, 21.379], [3.212, 3.718, 17.336], [4.697, 5.519, 15.427], [6.983, 4.383, 19.803], [8.365, 9.653, 19.441], [2.511, 2.677, 21.375], [9.022, 9.673, 22.958], [7.725, 4.427, 23.333], [7.728, 0.927, 23.334], [-0.064, 7.498, 18.175], [2.471, 4.431, 23.328], [1.203, 1.175, 19.531], [3.604, 1.109, 19.013], [6.352, 7.925, 21.862], [2.507, 6.184, 21.373], [-0.014, 2.677, 21.567], [2.475, 0.928, 23.328], [3.764, 6.177, 22.957], [4.915, 0.925, 23.385], [2.631, 6.015, 19.246], [1.007, 9.352, 14.65], [7.725, 7.924, 23.335], [5.128, 4.644, 17.215], [9.236, 0.39, 16.057], [1.602, 0.168, 16.992], [-0.209, 7.385, 14.698], [4.037, 6.536, 17.937], [5.322, 0.636, 17.908], [2.158, 4.935, 11.592], [10.063, 1.191, 14.218], [6.71, 6.329, 14.602], [8.323, 8.163, 14.288], [6.277, 7.972, 16.005], [3.038, 8.033, 13.287], [7.592, 4.74, 13.047], [6.515, 4.376, 11.249], [1.48, 6.203, 14.798], [3.41, 5.896, 13.776], [5.351, 9.677, 13.608], [1.656, 4.505, 16.184], [0.468, 6.898, 11.784], [6.434, 6.102, 17.882], [1.277, 8.819, 12.209]]}, "run_times": ["melt and quench of 2 cells with the learned potential PET-MAD, 64 runs (164 atoms): 4,088 to 6,541 s each on 4 vCPUs (AMD EPYC).", "r²SCAN relaxation in VASP, 127 runs (164 atoms): 902 to 9,894 s each on 16 vCPUs (AMD EPYC, Intel Xeon).", "HSE06 single point in VASP, 4 runs (164 atoms): 1,234 to 2,274 s each on 16 vCPUs (AMD EPYC).", "r²SCAN relaxation in VASP, with no result as it passed its time limit: 24,004 s on 16 vCPUs (AMD EPYC)."]}